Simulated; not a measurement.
{"material": "CoGa₃ on ZnSe(001)", "family": "metallic compounds on III–V and II–VI semiconductors", "design": {"semiconductor": "ZnSe", "face": "(001)", "contact": "CoGa3"}, "name": "CoGa₃ on ZnSe(001)", "semiconductor": "ZnSe", "semiconductor_face": "(001)", "contact": "CoGa3", "contact_structure": "relaxed from COD 1536084", "contact_space_group": "P4_2/mnm", "spin": "none, so any magnetic order is left out", "terminating_element": null, "segregated_element": null, "method": "Periodic cells of alternating semiconductor and contact, each with two interfaces and its own orientation of the contact, which takes the strain. The learned potential PET-MAD chose each cell's endings and arrangement. Our DFT code then relaxed all but the semiconductor's middle in r²SCAN (PAW, 480 eV). A barrier joins r²SCAN's Fermi level to the bulk's HSE06 band edges through the electrostatic potential in that middle, with spin–orbit coupling in the valence edge. It and the interface energy are means of the cell's two interfaces. The interface energy is against the bulk semiconductor and the strained contact, whose strain energy is the learned potential's, at the chemical potentials given, which are in the middle of any range that is left free, and against the pure element for any added atoms. That with no reservoir has each cell at the potentials that favour it least, of those that the two crystals allow. A relaxation has settled once its forces are under 0.12 eV/Å and the next step promises under 0.03 eV, or once they are under 0.35 eV/Å and two steps have gained under 0.03 eV.", "check_against_measurements": {"summary": "This method failed its comparison with measurements on such contacts. Against 47 published barriers of cleanly laid contacts on III–V crystals, nearly all pure metals and two on an antimony-covered face, it was 0.30 eV off (root mean square), and 0.19 eV too low on average. The difference between two contacts on one crystal was 0.22 eV off, which is worse than the 0.17 eV of predicting none, though the difference between two semiconductors under one metal did beat that. These compounds, the ordered alloys and interface energies are unchecked. So these values are this method's, and aren't known to be a real contact's.", "properties": {}}, "notes": ["every interface is clean and at 0 K; the search lets the outer 3 to 4 Å of each crystal mix, which for a reactive metal can take up most or all of the contact, as that may be only 11 Å thick", "the search is short and can miss the lowest arrangement, and the barriers have no image lowering or band bending", "the k-mesh is shifted to leave out the zone's centre, so states at a band's very edge aren't sampled; a negative barrier means that the Fermi level lies in the band, and its size is rough", "VASP supplied the band edges' small steps from the k-mesh to the true extrema, and the spin–orbit shift", "the comparison with measurements above has no II–VI crystal; in a separate one, electron barriers on ZnS, ZnTe and CdTe were nearly 0.4 eV too low"], "caution": "Some of these results are doubtful; see the notes after them.", "electron_barrier_eV": 0.79, "hole_barrier_eV": 1.5, "hse06_band_gap_eV": 2.29, "interface_energy_J_per_m2": 0.72, "interface_energy_with_no_reservoir_J_per_m2": 1.22, "values_are": "means over the cells", "cells_without_a_result": 0, "barrier_standard_error_eV": 0.2, "barrier_standard_error_is": "from these cells' scatter", "chemical_potentials_against_the_elements_eV": {"Zn": -0.85, "Se": -0.85, "Co": -0.39, "Ga": -0.13}, "cells": [{"contact_face": "(001)", "contact_strains_percent": [2.5, 2.5], "area_angstrom2": 80.3, "formula": "Co20Ga66Se46Zn40", "electron_barrier_eV": 0.59, "hole_barrier_eV": 1.7, "interface_energy_J_per_m2": 0.6, "rough_electron_barriers_at_the_semiconductors_upper_and_lower_faces_from_the_field_in_its_middle_eV": [0.7, 0.48], "k_mesh": [4, 4, 1], "largest_force_eV_per_angstrom": 0.036, "relaxation_settled": true, "thickest_mixed_layer_angstrom": 0.8, "contact_atoms": 86, "contact_atoms_over_3.6_angstrom_from_the_semiconductors": 67, "structure_from_the_learned_potential": {"lattice_angstrom": [[4.007, 8.015, 0.0], [-8.015, 4.007, 0.0], [-3.202, 1.325, 42.222]], "species": ["Ga", "Ga", "Ga", "Ga", "Ga", "Ga", "Ga", "Ga", "Ga", "Co", "Co", "Ga", "Co", "Co", "Ga", "Ga", "Se", "Ga", "Ga", "Ga", "Ga", "Ga", "Ga", "Se", "Se", "Se", "Se", "Se", "Zn", "Zn", "Zn", "Zn", "Zn", "Se", "Se", "Se", "Se", "Se", "Zn", "Zn", "Zn", "Zn", "Zn", "Se", "Se", "Se", "Se", "Se", "Zn", "Zn", "Zn", "Zn", "Zn", "Se", "Se", "Se", "Se", "Se", "Zn", "Zn", "Zn", "Zn", "Zn", "Se", "Se", "Se", "Se", "Se", "Zn", "Zn", "Zn", "Zn", "Zn", "Se", "Se", "Se", "Se", "Se", "Zn", "Zn", "Zn", "Zn", "Zn", "Se", "Se", "Se", "Se", "Se", "Zn", "Zn", "Zn", "Zn", "Zn", "Se", "Se", "Se", "Se", "Se", "Zn", "Zn", "Zn", "Zn", "Zn", "Se", "Se", "Se", "Se", "Se", "Ga", "Ga", "Ga", "Ga", "Ga", "Ga", "Ga", "Ga", "Ga", "Ga", "Co", "Co", "Ga", "Ga", "Co", "Co", "Ga", "Ga", "Ga", "Ga", "Ga", "Ga", "Ga", "Ga", "Ga", "Ga", "Ga", "Ga", "Co", "Co", "Co", "Co", "Ga", "Ga", "Ga", "Ga", "Ga", "Ga", "Ga", "Ga", "Ga", "Ga", "Ga", "Ga", "Co", "Co", "Co", "Co", "Ga", "Ga", "Ga", "Ga", "Ga", "Ga", "Ga", "Ga", "Ga", "Ga", "Ga", "Ga", "Co", "Co", "Co", "Co"], "cartesian_positions_angstrom": [[-6.508, 5.287, -17.054], [1.914, 5.298, -16.46], [-1.548, 2.053, -16.461], [-4.065, 3.277, -16.414], [-3.517, 8.048, -16.384], [-3.465, 11.134, -16.149], [-1.235, 5.441, -16.278], [-0.206, 7.975, -16.295], [-6.188, 6.514, -14.892], [-0.025, 1.077, -15.036], [0.496, 6.257, -14.853], [-3.681, 5.642, -14.803], [-5.532, 4.058, -14.691], [-2.019, 7.383, -14.618], [2.17, 7.814, -14.602], [-1.68, 9.727, -14.598], [1.833, 4.587, -13.675], [-0.67, 2.792, -13.636], [-1.307, 5.192, -13.486], [-3.646, 8.041, -13.045], [-7.308, 4.091, -13.03], [-0.203, 7.742, -13.042], [-4.18, 3.968, -12.802], [-3.869, 10.076, -11.499], [0.089, 9.892, -11.47], [0.07, 1.888, -11.314], [-4.05, 6.053, -11.291], [-0.142, 6.049, -11.207], [2.038, 6.015, -10.029], [-1.936, 10.015, -9.966], [-1.945, 1.925, -9.937], [-6.011, 6.064, -9.839], [-2.088, 6.04, -9.786], [-5.983, 3.993, -8.535], [-2.024, 3.949, -8.534], [2.016, 7.965, -8.53], [2.014, 4.077, -8.52], [-2.026, 8.078, -8.473], [-0.013, 4.015, -7.099], [-7.996, 4.003, -7.097], [0.008, 8.005, -7.083], [-4.002, 3.987, -7.071], [-4.025, 8.049, -7.049], [0.004, 10.003, -5.671], [-4.007, 6.012, -5.687], [-4.01, 10.042, -5.658], [0.007, 2.006, -5.696], [-0.006, 6.005, -5.68], [2.004, 6.011, -4.25], [-2.004, 2.004, -4.25], [-2.004, 6.011, -4.25], [-2.004, 10.018, -4.25], [-6.011, 6.011, -4.25], [2.004, 8.014, -2.834], [-2.004, 4.007, -2.834], [-2.004, 8.014, -2.834], [-6.011, 4.007, -2.834], [-6.011, 8.014, -2.834], [-4.007, 8.014, -1.417], [0.0, 0.0, -1.417], [0.0, 4.007, -1.417], [0.0, 8.014, -1.417], [-4.007, 4.007, -1.417], [-4.007, 10.018, 0.0], [0.0, 2.004, 0.0], [0.0, 6.011, 0.0], [0.0, 10.018, 0.0], [-4.007, 6.011, 0.0], [-2.004, 6.011, 1.417], [-2.004, 10.018, 1.417], [-6.011, 6.011, 1.417], [2.004, 6.011, 1.417], [-2.004, 2.004, 1.417], [-2.004, 8.014, 2.834], [-6.011, 4.007, 2.834], [-6.011, 8.014, 2.834], [2.004, 8.014, 2.834], [-2.004, 4.007, 2.834], [0.0, 4.007, 4.25], [0.0, 8.014, 4.25], [-4.007, 4.007, 4.25], [-4.007, 8.014, 4.25], [0.0, 0.0, 4.25], [-0.0, 6.011, 5.667], [0.002, 10.022, 5.672], [-4.005, 6.006, 5.672], [-4.013, 10.022, 5.673], [-0.009, 1.999, 5.671], [-6.015, 5.989, 7.073], [-1.997, 5.996, 7.08], [-2.005, 10.042, 7.077], [1.996, 6.024, 7.084], [-2.007, 2.002, 7.092], [-2.008, 8.023, 8.474], [-6.011, 8.002, 8.474], [-1.987, 4.003, 8.526], [-6.022, 4.01, 8.534], [1.975, 8.017, 8.533], [-4.01, 8.013, 9.862], [-4.008, 3.951, 9.928], [0.046, 3.908, 9.92], [-0.058, 8.106, 9.932], [-0.02, 0.061, 9.942], [-3.841, 6.04, 11.297], [0.01, 6.001, 11.295], [-4.154, 9.977, 11.305], [-3.971, 2.036, 11.404], [-0.019, 1.982, 11.42], [1.875, 6.067, 12.948], [-1.845, 5.91, 12.949], [-1.515, 3.283, 13.498], [-5.132, 3.003, 13.522], [-4.82, 6.681, 13.54], [-3.164, 9.282, 13.543], [-6.853, 4.934, 13.537], [1.544, 8.655, 13.54], [0.888, 3.338, 14.69], [-0.865, 8.628, 14.723], [-5.197, 8.763, 14.85], [-2.787, 7.199, 14.851], [-3.278, 4.827, 14.923], [3.322, 7.124, 14.937], [-3.275, 2.464, 15.057], [-0.689, 1.471, 15.053], [-3.346, 9.12, 16.454], [-4.639, 6.835, 16.449], [-1.397, 3.22, 16.501], [1.449, 8.743, 16.521], [-1.224, 6.532, 16.523], [1.258, 5.417, 16.526], [-4.792, 3.263, 16.646], [-7.189, 4.684, 16.645], [1.044, 3.015, 18.032], [-1.009, 8.933, 18.024], [-2.988, 4.993, 18.04], [3.024, 6.961, 18.037], [-5.348, 5.247, 18.081], [0.638, 7.205, 18.098], [-2.624, 10.714, 18.086], [-0.598, 4.751, 18.096], [-1.215, 6.586, 19.574], [-7.212, 4.583, 19.558], [1.25, 5.37, 19.578], [-4.777, 3.362, 19.567], [-4.577, 6.765, 19.706], [1.412, 8.754, 19.712], [-3.387, 9.193, 19.713], [-1.385, 3.185, 19.682], [1.035, 2.957, 21.181], [-0.958, 8.967, 21.202], [-3.002, 4.977, 21.222], [3.002, 6.99, 21.23], [-2.725, 7.354, 21.211], [-0.725, 1.349, 21.171], [-5.24, 8.603, 21.199], [-3.242, 2.598, 21.188], [-3.367, 9.207, 22.686], [-1.337, 3.228, 22.631], [-4.599, 6.792, 22.726], [1.472, 8.872, 22.838], [-1.187, 6.545, 22.802], [-7.213, 4.633, 22.825], [1.226, 5.298, 22.837], [-4.788, 3.389, 22.799], [1.046, 2.986, 24.424], [-0.962, 8.993, 24.319], [-2.99, 4.99, 24.371], [3.01, 6.974, 24.265], [-5.352, 5.252, 24.35], [0.617, 7.141, 24.289], [-2.619, 10.78, 24.288], [-0.623, 4.709, 24.397]]}, "structure_relaxed_in_r2scan": {"lattice_angstrom": [[4.007, 8.015, 0.0], [-8.015, 4.007, 0.0], [-3.167, 1.328, 42.194]], "species": ["Ga", "Ga", "Ga", "Ga", "Ga", "Ga", "Ga", "Ga", "Ga", "Co", "Co", "Ga", "Co", "Co", "Ga", "Ga", "Se", "Ga", "Ga", "Ga", "Ga", "Ga", "Ga", "Se", "Se", "Se", "Se", "Se", "Zn", "Zn", "Zn", "Zn", "Zn", "Se", "Se", "Se", "Se", "Se", "Zn", "Zn", "Zn", "Zn", "Zn", "Se", "Se", "Se", "Se", "Se", "Zn", "Zn", "Zn", "Zn", "Zn", "Se", "Se", "Se", "Se", "Se", "Zn", "Zn", "Zn", "Zn", "Zn", "Se", "Se", "Se", "Se", "Se", "Zn", "Zn", "Zn", "Zn", "Zn", "Se", "Se", "Se", "Se", "Se", "Zn", "Zn", "Zn", "Zn", "Zn", "Se", "Se", "Se", "Se", "Se", "Zn", "Zn", "Zn", "Zn", "Zn", "Se", "Se", "Se", "Se", "Se", "Zn", "Zn", "Zn", "Zn", "Zn", "Se", "Se", "Se", "Se", "Se", "Ga", "Ga", "Ga", "Ga", "Ga", "Ga", "Ga", "Ga", "Ga", "Ga", "Co", "Co", "Ga", "Ga", "Co", "Co", "Ga", "Ga", "Ga", "Ga", "Ga", "Ga", "Ga", "Ga", "Ga", "Ga", "Ga", "Ga", "Co", "Co", "Co", "Co", "Ga", "Ga", "Ga", "Ga", "Ga", "Ga", "Ga", "Ga", "Ga", "Ga", "Ga", "Ga", "Co", "Co", "Co", "Co", "Ga", "Ga", "Ga", "Ga", "Ga", "Ga", "Ga", "Ga", "Ga", "Ga", "Ga", "Ga", "Co", "Co", "Co", "Co"], "cartesian_positions_angstrom": [[-6.592, 5.16, -17.122], [1.909, 5.31, -16.4], [-1.619, 2.045, -16.4], [-4.11, 3.262, -16.398], [-3.516, 8.046, -16.345], [-3.522, 11.062, -16.034], [-1.259, 5.507, -16.279], [-0.258, 7.974, -16.263], [-6.111, 6.522, -15.117], [-0.03, 1.088, -15.056], [0.476, 6.266, -14.832], [-3.716, 5.626, -14.793], [-5.598, 4.026, -14.709], [-2.037, 7.38, -14.576], [2.161, 7.828, -14.561], [-1.68, 9.718, -14.553], [1.915, 4.504, -13.694], [-0.442, 2.89, -13.673], [-1.443, 5.11, -13.525], [-3.642, 8.007, -12.982], [-7.294, 4.132, -13.027], [-0.227, 7.658, -13.005], [-4.081, 4.001, -12.867], [-3.879, 10.084, -11.478], [0.091, 9.903, -11.493], [0.079, 1.899, -11.304], [-4.071, 6.089, -11.238], [-0.128, 6.0, -11.194], [2.051, 6.015, -10.019], [-1.925, 10.035, -9.983], [-1.96, 1.932, -9.961], [-6.026, 6.09, -9.814], [-2.091, 6.06, -9.792], [-5.982, 4.002, -8.517], [-2.025, 3.956, -8.528], [2.018, 7.979, -8.523], [2.01, 4.092, -8.476], [-2.012, 8.094, -8.465], [-0.026, 4.02, -7.096], [-7.996, 4.007, -7.104], [0.015, 8.01, -7.088], [-4.0, 3.99, -7.074], [-4.01, 8.051, -7.05], [0.006, 10.008, -5.662], [-4.005, 6.014, -5.68], [-4.008, 10.047, -5.65], [0.004, 2.008, -5.686], [-0.006, 6.013, -5.67], [2.004, 6.011, -4.25], [-2.004, 2.004, -4.25], [-2.004, 6.011, -4.25], [-2.004, 10.018, -4.25], [-6.011, 6.011, -4.25], [2.004, 8.014, -2.834], [-2.004, 4.007, -2.834], [-2.004, 8.014, -2.834], [-6.011, 4.007, -2.834], [-6.011, 8.014, -2.834], [-4.007, 8.014, -1.417], [0.0, 0.0, -1.417], [0.0, 4.007, -1.417], [0.0, 8.014, -1.417], [-4.007, 4.007, -1.417], [-4.007, 10.018, 0.0], [0.0, 2.004, 0.0], [0.0, 6.011, 0.0], [0.0, 10.018, 0.0], [-4.007, 6.011, 0.0], [-2.004, 6.011, 1.417], [-2.004, 10.018, 1.417], [-6.011, 6.011, 1.417], [2.004, 6.011, 1.417], [-2.004, 2.004, 1.417], [-2.004, 8.014, 2.834], [-6.011, 4.007, 2.834], [-6.011, 8.014, 2.834], [2.004, 8.014, 2.834], [-2.004, 4.007, 2.834], [0.0, 4.007, 4.25], [0.0, 8.014, 4.25], [-4.007, 4.007, 4.25], [-4.007, 8.014, 4.25], [0.0, 0.0, 4.25], [0.001, 6.011, 5.661], [0.004, 10.022, 5.666], [-4.002, 6.006, 5.667], [-4.014, 10.022, 5.667], [-0.008, 2.0, 5.664], [-6.014, 5.991, 7.07], [-1.994, 5.996, 7.084], [-2.004, 10.04, 7.076], [1.996, 6.027, 7.088], [-2.005, 2.003, 7.098], [-2.005, 8.024, 8.468], [-6.007, 8.002, 8.467], [-1.974, 4.005, 8.516], [-6.022, 4.011, 8.516], [1.97, 8.017, 8.522], [-4.006, 8.01, 9.866], [-4.001, 3.958, 9.912], [0.057, 3.906, 9.93], [-0.061, 8.113, 9.94], [-0.022, 0.051, 9.93], [-3.845, 6.034, 11.3], [0.011, 6.003, 11.294], [-4.152, 9.983, 11.304], [-3.957, 2.05, 11.389], [-0.034, 1.971, 11.408], [1.883, 6.113, 12.949], [-1.855, 5.856, 12.942], [-1.548, 3.272, 13.483], [-5.211, 2.962, 13.473], [-4.825, 6.765, 13.55], [-3.16, 9.22, 13.55], [-6.778, 4.997, 13.491], [1.584, 8.676, 13.52], [0.87, 3.386, 14.676], [-0.839, 8.578, 14.652], [-5.206, 8.815, 14.836], [-2.774, 7.16, 14.83], [-3.33, 4.819, 14.929], [3.36, 7.146, 14.94], [-3.303, 2.466, 15.006], [-0.667, 1.484, 15.025], [-3.368, 9.115, 16.471], [-4.602, 6.853, 16.471], [-1.417, 3.2, 16.503], [1.439, 8.78, 16.518], [-1.231, 6.534, 16.517], [1.263, 5.43, 16.524], [-4.79, 3.254, 16.64], [-7.189, 4.694, 16.642], [1.036, 3.018, 18.045], [-1.006, 8.941, 18.063], [-2.982, 4.981, 18.076], [3.013, 6.969, 18.058], [-5.348, 5.256, 18.055], [0.637, 7.221, 18.082], [-2.632, 10.71, 18.069], [-0.603, 4.751, 18.074], [-1.182, 6.575, 19.61], [-7.185, 4.569, 19.593], [1.205, 5.386, 19.615], [-4.802, 3.379, 19.59], [-4.573, 6.801, 19.665], [1.418, 8.783, 19.68], [-3.405, 9.173, 19.677], [-1.399, 3.138, 19.611], [1.044, 2.954, 21.162], [-0.947, 8.968, 21.202], [-3.031, 4.984, 21.192], [2.988, 6.999, 21.251], [-2.724, 7.357, 21.228], [-0.731, 1.355, 21.184], [-5.241, 8.612, 21.197], [-3.239, 2.605, 21.194], [-3.373, 9.181, 22.72], [-1.324, 3.298, 22.586], [-4.58, 6.815, 22.768], [1.496, 8.929, 22.904], [-1.163, 6.509, 22.782], [-7.178, 4.616, 22.799], [1.189, 5.304, 22.808], [-4.806, 3.41, 22.786], [1.054, 2.987, 24.397], [-0.96, 8.993, 24.362], [-2.991, 4.972, 24.463], [3.011, 6.945, 24.206], [-5.349, 5.267, 24.384], [0.617, 7.13, 24.314], [-2.621, 10.769, 24.295], [-0.626, 4.682, 24.452]]}}, {"contact_face": "(100)", "contact_strains_percent": [2.5, -1.0], "area_angstrom2": 80.3, "formula": "Co19Ga57Se45Zn40", "electron_barrier_eV": 1.0, "hole_barrier_eV": 1.3, "interface_energy_J_per_m2": 0.84, "rough_electron_barriers_at_the_semiconductors_upper_and_lower_faces_from_the_field_in_its_middle_eV": [0.84, 1.15], "k_mesh": [4, 4, 1], "largest_force_eV_per_angstrom": 0.055, "relaxation_settled": true, "thickest_mixed_layer_angstrom": 0.0, "contact_atoms": 76, "contact_atoms_over_3.6_angstrom_from_the_semiconductors": 59, "structure_from_the_learned_potential": {"lattice_angstrom": [[4.007, 8.015, 0.0], [-8.015, 4.007, 0.0], [-2.487, -2.275, 40.103]], "species": ["Ga", "Ga", "Ga", "Ga", "Co", "Co", "Ga", "Ga", "Ga", "Ga", "Co", "Ga", "Co", "Ga", "Ga", "Ga", "Ga", "Ga", "Se", "Se", "Se", "Se", "Se", "Zn", "Zn", "Zn", "Zn", "Zn", "Se", "Se", "Se", "Se", "Se", "Zn", "Zn", "Zn", "Zn", "Zn", "Se", "Se", "Se", "Se", "Se", "Zn", "Zn", "Zn", "Zn", "Zn", "Se", "Se", "Se", "Se", "Se", "Zn", "Zn", "Zn", "Zn", "Zn", "Se", "Se", "Se", "Se", "Se", "Zn", "Zn", "Zn", "Zn", "Zn", "Se", "Se", "Se", "Se", "Se", "Zn", "Zn", "Zn", "Zn", "Zn", "Se", "Se", "Se", "Se", "Se", "Zn", "Zn", "Zn", "Zn", "Zn", "Se", "Se", "Se", "Se", "Se", "Zn", "Zn", "Zn", "Zn", "Zn", "Se", "Se", "Se", "Se", "Se", "Ga", "Co", "Ga", "Ga", "Ga", "Co", "Ga", "Ga", "Ga", "Co", "Ga", "Ga", "Ga", "Ga", "Co", "Co", "Ga", "Ga", "Ga", "Ga", "Co", "Co", "Ga", "Ga", "Ga", "Ga", "Ga", "Ga", "Ga", "Ga", "Ga", "Ga", "Ga", "Ga", "Co", "Co", "Co", "Co", "Ga", "Ga", "Ga", "Ga", "Ga", "Ga", "Ga", "Ga", "Ga", "Ga", "Ga", "Ga", "Co", "Co", "Co", "Co", "Ga", "Ga", "Ga", "Ga"], "cartesian_positions_angstrom": [[1.314, 7.798, -16.186], [-4.528, 5.738, -16.009], [2.402, 4.859, -15.968], [-3.59, 2.738, -15.975], [-1.653, 10.03, -15.074], [0.317, 4.128, -14.939], [-1.058, 2.049, -14.923], [-3.898, 10.921, -14.852], [-2.018, 4.911, -14.729], [-2.892, 8.046, -14.522], [2.175, 8.048, -14.188], [-5.949, 6.931, -14.016], [-3.936, 5.961, -13.819], [0.976, 6.167, -13.82], [-4.915, 3.818, -13.71], [0.106, 9.048, -13.667], [-0.189, 3.835, -12.681], [3.302, 7.961, -12.304], [-3.925, 6.3, -11.466], [-4.068, 2.257, -11.452], [0.0, 5.854, -11.338], [-4.018, 9.904, -11.317], [0.018, 1.994, -11.099], [-2.078, 6.006, -9.976], [-2.0, 10.027, -9.968], [-5.76, 5.998, -9.938], [-2.202, 2.059, -9.881], [2.04, 5.913, -9.876], [1.96, 8.005, -8.55], [-1.974, 8.015, -8.535], [-5.992, 4.007, -8.518], [-2.025, 4.044, -8.482], [-5.989, 7.961, -8.449], [-0.012, 0.013, -7.134], [-0.01, 8.008, -7.084], [-0.005, 3.992, -7.074], [-3.958, 8.03, -7.08], [-4.022, 4.013, -7.06], [-0.001, 10.013, -5.664], [-4.004, 6.022, -5.659], [-4.005, 10.041, -5.68], [-0.007, 1.988, -5.669], [0.0, 6.005, -5.668], [2.004, 6.011, -4.25], [-2.004, 2.004, -4.25], [-2.004, 6.011, -4.25], [-2.004, 10.018, -4.25], [-6.011, 6.011, -4.25], [2.004, 8.014, -2.834], [-2.004, 4.007, -2.834], [-2.004, 8.014, -2.834], [-6.011, 4.007, -2.834], [-6.011, 8.014, -2.834], [-4.007, 8.014, -1.417], [0.0, 0.0, -1.417], [0.0, 4.007, -1.417], [0.0, 8.014, -1.417], [-4.007, 4.007, -1.417], [-4.007, 10.018, 0.0], [0.0, 2.004, 0.0], [0.0, 6.011, 0.0], [0.0, 10.018, 0.0], [-4.007, 6.011, 0.0], [-2.004, 6.011, 1.417], [-2.004, 10.018, 1.417], [-6.011, 6.011, 1.417], [2.004, 6.011, 1.417], [-2.004, 2.004, 1.417], [-2.004, 8.014, 2.834], [-6.011, 4.007, 2.834], [-6.011, 8.014, 2.834], [2.004, 8.014, 2.834], [-2.004, 4.007, 2.834], [0.0, 4.007, 4.25], [0.0, 8.014, 4.25], [-4.007, 4.007, 4.25], [-4.007, 8.014, 4.25], [0.0, 0.0, 4.25], [0.017, 6.01, 5.662], [-0.002, 10.019, 5.679], [-4.017, 6.011, 5.669], [-4.001, 10.02, 5.679], [-0.01, 1.999, 5.678], [-1.994, 6.017, 7.043], [-6.022, 6.012, 7.086], [2.011, 5.997, 7.089], [-2.0, 10.025, 7.1], [-2.013, 1.993, 7.1], [-1.946, 4.038, 8.482], [-2.042, 7.994, 8.495], [1.964, 7.987, 8.523], [-5.987, 4.022, 8.536], [-6.006, 8.002, 8.528], [-3.922, 4.167, 9.881], [3.981, 8.018, 9.896], [-0.074, 7.967, 9.912], [-4.016, 7.953, 9.959], [0.036, 3.994, 9.953], [-3.817, 2.054, 11.21], [-4.0, 9.979, 11.308], [-0.141, 1.992, 11.333], [-3.97, 6.025, 11.488], [-0.216, 5.977, 11.461], [-1.857, 10.665, 12.331], [-2.047, 1.734, 12.823], [-6.072, 5.666, 12.81], [1.079, 7.592, 12.88], [-1.519, 3.831, 13.754], [-0.24, 5.885, 13.92], [-2.473, 6.916, 13.906], [-0.491, 0.513, 14.03], [-3.524, 9.396, 14.1], [-6.254, 3.772, 14.215], [-5.66, 7.51, 14.523], [-4.115, 4.46, 14.754], [-3.205, 1.672, 14.823], [2.01, 6.13, 14.831], [-2.124, 5.252, 15.771], [-4.096, 11.114, 15.92], [0.158, 4.381, 15.837], [-0.523, 7.24, 15.801], [-1.725, 10.354, 15.939], [-6.668, 5.204, 15.982], [-6.171, 7.201, 17.034], [-0.048, 9.178, 17.013], [-2.718, 3.299, 17.032], [-4.762, 9.185, 17.034], [-3.872, 6.455, 16.812], [2.228, 8.344, 16.961], [-1.216, 5.564, 17.934], [-3.271, 11.428, 18.053], [-0.194, 2.475, 17.946], [-2.162, 8.434, 17.897], [1.407, 4.604, 18.92], [-4.572, 2.61, 18.885], [0.427, 7.763, 18.921], [-5.605, 5.725, 18.868], [-2.224, 1.796, 18.909], [-4.238, 7.792, 18.897], [-0.222, 5.827, 20.076], [-6.234, 3.787, 20.089], [-1.606, 3.758, 20.042], [-3.581, 9.698, 20.15], [-2.575, 6.652, 20.087], [-0.558, 0.631, 20.133], [-4.189, 4.5, 20.994], [1.843, 6.477, 21.084], [0.885, 9.538, 21.053], [-5.172, 7.485, 21.026], [0.257, 4.304, 21.916], [-1.728, 10.356, 21.974], [-0.734, 7.321, 21.912], [-6.711, 5.233, 22.008], [-2.138, 5.154, 21.906], [-4.103, 11.191, 22.016], [-6.069, 7.192, 23.15], [-0.036, 9.23, 23.18], [-2.761, 3.245, 23.217], [-4.669, 9.215, 23.189], [-3.812, 6.288, 23.189], [2.259, 8.391, 23.21]]}, "structure_relaxed_in_r2scan": {"lattice_angstrom": [[4.007, 8.015, 0.0], [-8.015, 4.007, 0.0], [-2.47, -2.274, 40.137]], "species": ["Ga", "Ga", "Ga", "Ga", "Co", "Co", "Ga", "Ga", "Ga", "Ga", "Co", "Ga", "Co", "Ga", "Ga", "Ga", "Ga", "Ga", "Se", "Se", "Se", "Se", "Se", "Zn", "Zn", "Zn", "Zn", "Zn", "Se", "Se", "Se", "Se", "Se", "Zn", "Zn", "Zn", "Zn", "Zn", "Se", "Se", "Se", "Se", "Se", "Zn", "Zn", "Zn", "Zn", "Zn", "Se", "Se", "Se", "Se", "Se", "Zn", "Zn", "Zn", "Zn", "Zn", "Se", "Se", "Se", "Se", "Se", "Zn", "Zn", "Zn", "Zn", "Zn", "Se", "Se", "Se", "Se", "Se", "Zn", "Zn", "Zn", "Zn", "Zn", "Se", "Se", "Se", "Se", "Se", "Zn", "Zn", "Zn", "Zn", "Zn", "Se", "Se", "Se", "Se", "Se", "Zn", "Zn", "Zn", "Zn", "Zn", "Se", "Se", "Se", "Se", "Se", "Ga", "Co", "Ga", "Ga", "Ga", "Co", "Ga", "Ga", "Ga", "Co", "Ga", "Ga", "Ga", "Ga", "Co", "Co", "Ga", "Ga", "Ga", "Ga", "Co", "Co", "Ga", "Ga", "Ga", "Ga", "Ga", "Ga", "Ga", "Ga", "Ga", "Ga", "Ga", "Ga", "Co", "Co", "Co", "Co", "Ga", "Ga", "Ga", "Ga", "Ga", "Ga", "Ga", "Ga", "Ga", "Ga", "Ga", "Ga", "Co", "Co", "Co", "Co", "Ga", "Ga", "Ga", "Ga"], "cartesian_positions_angstrom": [[1.342, 7.84, -16.202], [-4.486, 5.727, -16.037], [2.422, 4.921, -15.934], [-3.581, 2.726, -15.964], [-1.655, 10.031, -15.083], [0.316, 4.131, -14.953], [-1.064, 2.047, -14.922], [-3.888, 10.914, -14.815], [-2.024, 4.925, -14.715], [-2.861, 8.048, -14.418], [2.166, 8.051, -14.183], [-5.942, 6.912, -14.068], [-3.949, 5.953, -13.836], [0.919, 6.204, -13.854], [-4.963, 3.842, -13.737], [0.102, 9.069, -13.653], [-0.211, 3.832, -12.703], [3.282, 7.967, -12.287], [-3.928, 6.32, -11.459], [-4.074, 2.243, -11.432], [-0.012, 5.842, -11.348], [-4.018, 9.91, -11.306], [0.019, 2.005, -11.096], [-2.096, 6.004, -9.973], [-2.014, 10.028, -9.953], [-5.743, 5.994, -9.941], [-2.209, 2.063, -9.873], [2.041, 5.905, -9.876], [1.957, 8.002, -8.542], [-1.976, 8.012, -8.524], [-5.993, 4.013, -8.506], [-2.025, 4.045, -8.47], [-5.987, 7.96, -8.444], [-0.016, 0.015, -7.134], [-0.012, 8.005, -7.081], [-0.002, 3.991, -7.074], [-3.96, 8.034, -7.08], [-4.024, 4.016, -7.054], [0.001, 10.012, -5.659], [-4.004, 6.026, -5.652], [-4.004, 10.043, -5.675], [-0.007, 1.989, -5.666], [0.002, 6.003, -5.662], [2.004, 6.011, -4.25], [-2.004, 2.004, -4.25], [-2.004, 6.011, -4.25], [-2.004, 10.018, -4.25], [-6.011, 6.011, -4.25], [2.004, 8.014, -2.834], [-2.004, 4.007, -2.834], [-2.004, 8.014, -2.834], [-6.011, 4.007, -2.834], [-6.011, 8.014, -2.834], [-4.007, 8.014, -1.417], [0.0, 0.0, -1.417], [0.0, 4.007, -1.417], [0.0, 8.014, -1.417], [-4.007, 4.007, -1.417], [-4.007, 10.018, 0.0], [0.0, 2.004, 0.0], [0.0, 6.011, 0.0], [0.0, 10.018, 0.0], [-4.007, 6.011, 0.0], [-2.004, 6.011, 1.417], [-2.004, 10.018, 1.417], [-6.011, 6.011, 1.417], [2.004, 6.011, 1.417], [-2.004, 2.004, 1.417], [-2.004, 8.014, 2.834], [-6.011, 4.007, 2.834], [-6.011, 8.014, 2.834], [2.004, 8.014, 2.834], [-2.004, 4.007, 2.834], [0.0, 4.007, 4.25], [0.0, 8.014, 4.25], [-4.007, 4.007, 4.25], [-4.007, 8.014, 4.25], [0.0, 0.0, 4.25], [0.021, 6.01, 5.656], [-0.002, 10.02, 5.678], [-4.019, 6.011, 5.666], [-3.996, 10.02, 5.677], [-0.008, 2.0, 5.678], [-1.992, 6.018, 7.037], [-6.022, 6.01, 7.093], [2.016, 5.989, 7.088], [-1.996, 10.039, 7.107], [-2.012, 1.998, 7.103], [-1.936, 4.047, 8.477], [-2.041, 7.997, 8.478], [1.966, 7.985, 8.504], [-5.978, 4.03, 8.544], [-5.997, 8.002, 8.531], [-3.898, 4.164, 9.897], [3.974, 8.02, 9.898], [-0.076, 7.972, 9.894], [-4.001, 7.951, 9.966], [0.046, 4.023, 9.966], [-3.814, 2.042, 11.192], [-4.022, 9.981, 11.3], [-0.13, 2.003, 11.321], [-3.945, 6.033, 11.504], [-0.244, 6.008, 11.444], [-1.869, 10.676, 12.288], [-2.045, 1.728, 12.81], [-6.075, 5.681, 12.799], [1.082, 7.596, 12.879], [-1.521, 3.814, 13.736], [-0.212, 5.883, 13.94], [-2.421, 6.948, 13.924], [-0.494, 0.487, 13.984], [-3.456, 9.378, 14.139], [-6.248, 3.766, 14.185], [-5.729, 7.563, 14.474], [-4.108, 4.426, 14.724], [-3.185, 1.688, 14.808], [2.03, 6.136, 14.818], [-2.142, 5.254, 15.752], [-4.073, 11.102, 15.9], [0.116, 4.345, 15.811], [-0.504, 7.241, 15.798], [-1.707, 10.395, 15.946], [-6.638, 5.19, 15.96], [-6.199, 7.206, 17.006], [-0.056, 9.183, 17.001], [-2.726, 3.302, 17.026], [-4.755, 9.176, 17.012], [-3.902, 6.464, 16.754], [2.245, 8.375, 16.909], [-1.288, 5.57, 17.938], [-3.306, 11.418, 18.062], [-0.198, 2.447, 17.941], [-2.163, 8.42, 17.878], [1.384, 4.596, 18.895], [-4.58, 2.618, 18.886], [0.449, 7.75, 18.898], [-5.591, 5.71, 18.837], [-2.234, 1.784, 18.918], [-4.259, 7.793, 18.885], [-0.235, 5.828, 20.059], [-6.247, 3.794, 20.097], [-1.622, 3.756, 20.05], [-3.559, 9.676, 20.175], [-2.583, 6.686, 20.11], [-0.556, 0.654, 20.166], [-4.204, 4.508, 21.032], [1.831, 6.479, 21.095], [0.887, 9.543, 21.074], [-5.182, 7.465, 21.015], [0.244, 4.304, 21.913], [-1.732, 10.315, 21.964], [-0.765, 7.35, 21.898], [-6.709, 5.239, 22.037], [-2.139, 5.156, 21.935], [-4.115, 11.19, 22.053], [-6.066, 7.22, 23.138], [-0.027, 9.223, 23.206], [-2.776, 3.267, 23.259], [-4.663, 9.209, 23.219], [-3.827, 6.259, 23.245], [2.274, 8.407, 23.247]]}}], "notes_on_the_results": {"notes": ["in cells 1 and 2 the two interfaces together are rich in the semiconductor's anions, as the search could choose among a face's endings and add atoms; a real contact with fewer to draw on could have another barrier", "the search could add or remove atoms at the chemical potentials given, as if from a reservoir, and the interface energy includes what that gained; had the two crystals been their only source, with pure elements left over, the same cells would give 1.22 J/m², or less if those elements reacted in turn", "the calculated gap is 0.2 to 0.4 eV narrower than the measured one"]}, "run_times": ["structure search with the learned potential PET-MAD, 2 runs (161 to 172 atoms): 805 to 874 s each on 16 vCPUs (AMD EPYC).", "r²SCAN relaxation in our DFT code, 2 runs (161 to 172 atoms): 229 to 659 s each on 16 vCPUs (AMD EPYC).", "r²SCAN single point in our DFT code (172 atoms): 1,405 s on 60 vCPUs (Intel Xeon).", "r²SCAN single point in our DFT code (161 atoms): 262 s on 60 vCPUs (AMD EPYC)."]}